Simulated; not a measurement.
{"formula": "Y3Pt4Al7", "space_group": "C2/m", "property": "electric field gradients and quadrupole couplings", "method": {"name": "r²SCAN", "program": "dft", "known_error": "These runs use's own PAW data, which differ from the ground state's."}, "notes": ["The gradients are for atoms at rest. Vzz is the tensor's principal value of largest size. A coupling is the size of eQVzz/h, for the isotope's tabulated quadrupole moment Q (Stone, IAEA, INDC(NDS)-0833, 2021). A site's number counts its element's sites in the structure's order.", "Spin–orbit coupling is left out, which can move the gradients at and beside Pt. In our tests it moved some heavy elements' by next to nothing, and Bi's in Bi₂Se₃ by over half."], "caution": "Some of these results are doubtful; see the notes after them.", "structure": {"cell": {"a": 15.645, "b": 4.239, "c": 9.457, "beta": 125.55}, "sites": [["Y", "2a", 0, 0, 0], ["Y", "4i", 0.307, 0, 0.3036], ["Pt", "4i", 0.1171, 0, 0.8401], ["Pt", "4i", 0.3393, 0, 0.7189], ["Al", "2c", 0, 0, 0.5], ["Al", "4i", 0.1543, 0, 0.4215], ["Al", "4i", 0.318, 0, 0.9737], ["Al", "4i", 0.496, 0, 0.7068]], "relaxed_in": "r²SCAN", "starting_structure": "a calculated one from the Alexandria database"}, "values": {"sites": {"Y1": {"Vzz_1e21_V_per_m2": 5.51, "asymmetry": 0.3}, "Y2": {"Vzz_1e21_V_per_m2": 6.39, "asymmetry": 0.33}, "Pt1": {"Vzz_1e21_V_per_m2": -14.9, "asymmetry": 0.59, "Vzz_axis": "along b"}, "Pt2": {"Vzz_1e21_V_per_m2": 14.2, "asymmetry": 0.19, "Vzz_axis": "towards a neighbouring Al"}, "Al1": {"Vzz_1e21_V_per_m2": -2.14, "asymmetry": 0.42, "isotope": "27Al", "quadrupole_coupling_size_MHz": 7.58, "highest_NQR_line_MHz": 2.2}, "Al2": {"Vzz_1e21_V_per_m2": 2.96, "asymmetry": 0.12, "isotope": "27Al", "quadrupole_coupling_size_MHz": 10.5, "highest_NQR_line_MHz": 3.13}, "Al3": {"Vzz_1e21_V_per_m2": 1.47, "asymmetry": 0.03, "isotope": "27Al", "quadrupole_coupling_size_MHz": 5.23, "highest_NQR_line_MHz": 1.57}, "Al4": {"Vzz_1e21_V_per_m2": -2.01, "asymmetry": 0.9, "isotope": "27Al", "quadrupole_coupling_size_MHz": 7.13, "highest_NQR_line_MHz": 1.92}}}, "ground_state": {"method": "r²SCAN", "program": "dft", "energy_above_hull_meV_per_atom": 23, "magnetic_order": "none"}, "notes_on_the_results": {"notes": ["By Löwdin's projections in the DFT code, Pt1's d orbitals hold 9.03 electrons, and dxy + dx²−y² − (dxz + dyz)/2 − dz² is +0.04, with z along the axis of Vzz; Pt2's d orbitals hold 9.02 electrons, and dxy + dx²−y² − (dxz + dyz)/2 − dz² is −0.04, with z along the axis of Vzz. These counts move charge from anions to cations, so they compare only between sites with like neighbours, and to about 0.03 electron. A positive imbalance makes Vzz more positive, but uneven p orbitals, which aren't counted, often outweigh it.", "The gradient at Pt1 and Pt2 is what is left of large parts that cancel.", "At Y1, Y2, Al1, Al2, Al3 and Al4, a coarser mesh of k-points may change the gradient by up to a quarter, or by 0.04 × 10²¹ V/m² where it is small.", "We haven't compared a gradient at Pt1 and Pt2 with measurement, so the known error doesn't cover it.", "Where the asymmetry is near 1, Vzz's sign and axis say little."]}, "run_times": {"this_property": ["r²SCAN single point with electric field gradients (14 atoms, 768 k-points): 96 s on 4 vCPUs (Intel Xeon).", "r²SCAN single point with electric field gradients on a coarser k-mesh as a check (14 atoms, 400 k-points): 70 s on 4 vCPUs (Intel Xeon).", "r²SCAN single point (14 atoms, 400 k-points): 16 s on 16 vCPUs (AMD EPYC).", "Together these used 15 vCPU-minutes."]}}